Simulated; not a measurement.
{"formula": "Ti15TaO32", "space_group": "P-4m2", "property": "surface energy and work function", "of": {"face": "(2 0 1)", "terminations": ["8 O, with Ti7Ta at 0.73 Å beneath it as cut", "8 O, with 8 Ti at 0.73 Å beneath it as cut"]}, "method": {"name": "r²SCAN+U (U = 1.4 eV on Ti) on a slab", "program": "dft", "known_error": "In our r²SCAN tests, work functions were 0.2 eV too low on average and up to 0.7 (37 faces of 16 crystals), and five elements' mean surface energies within 21% of measurement; compounds' are untested. No slab in those tests had a U."}, "notes": ["The surface stress is rough: in our test on one face of a metal, it went from 0.8 to 1.9 N/m with the mesh and the thickness.", "The cut breaks 9.5 Ti–O (1.92 to 1.99 Å) and 0.6 Ta–O (1.95 Å) bonds per nm², for the two new faces together.", "The slab's two sides differ, so its energy and stress are their means, and any pair of numbers is in the order of the terminations.", "With a U, the d or f electrons at a face may have several states, and no other was sought.", "The slab is bare and stoichiometric. A learned potential (PET-OMat) chose its cut and starting positions, from which r²SCAN+U relaxed it, with its middle held. A reconstruction may have been missed, and no other thickness was tried.", "The values leave out spin–orbit coupling."], "caution": "The crystal's structure or ground state is in some doubt; see the notes after the results.", "structure": {"cell": {"a": 7.603, "c": 9.606}, "sites": [["Ti", "1a", 0, 0, 0], ["Ti", "2g", 0, 0.5, 0.0017], ["Ti", "4i", 0.2478, 0.2478, 0.5], ["Ti", "4j", 0.2492, 0, 0.7506], ["Ti", "4k", 0.2456, 0.5, 0.7428], ["Ta", "1b", 0.5, 0.5, 0], ["O", "2e", 0, 0, 0.207], ["O", "2f", 0.5, 0.5, 0.2091], ["O", "2g", 0, 0.5, 0.2064], ["O", "2g", 0, 0.5, 0.7915], ["O", "4j", 0.2495, 0, 0.5425], ["O", "4j", 0.2504, 0, 0.9575], ["O", "4k", 0.2491, 0.5, 0.9565], ["O", "4k", 0.2489, 0.5, 0.5418], ["O", "8l", 0.2498, 0.2497, 0.7068]], "relaxed_in": "r²SCAN+U (U = 1.4 eV on Ti)", "starting_structure": "a guess, made by putting other elements into another crystal's structure, and relaxing or resizing it with learned potentials", "slab": {"atoms": 144, "thickness_A": 10.6, "surface_cell": {"a": 7.6, "b": 20.66, "gamma": 90.0}}}, "values": {"mean_surface_energy_J_per_m2": 0.84, "work_function_eV": [4.22, 4.29], "mean_tensile_surface_stress_averaged_over_directions_N_per_m": 2.1, "outer_atoms_move_out_from_slab_middle_A": [{"O": -0.02}, {"O": -0.03}]}, "ground_state": {"method": "r²SCAN+U", "program": "dft", "energy_above_hull_meV_per_atom": 1, "magnetic_order": "none"}, "notes_on_the_results": {"notes": ["The remaining notes are on the crystal's structure and ground state.", "The ground state's Fermi level lies about 0.4 eV above a gap of about 2.8 eV, with 1 electron between them for every 48 atoms. A functional without exact exchange, or a high symmetry, can spread out a carrier that the real crystal traps.", "The crystal comes out as a metal with its U, which suits insulators: a U favours moments, and an order of charges or orbitals that would open a gap can be missed."]}, "run_times": {"this_property": ["The learned potential PET-OMat, first guess at the structure, which DFT may not use (48 atoms): 13 s on 4 vCPUs (AMD EPYC).", "The learned potential PET-OMat, screening and relaxations of candidate slabs, 4 runs: from 94 s (at most 112 atoms, 1 face) to 6.8 min (at most 200 atoms, 8 faces) on 16 vCPUs (Intel Xeon), summing to 13 min.", "r²SCAN+U relaxation in a fixed cell, 4 runs (cell with vacuum): from 19 min (96 atoms, 20 k-points, 5 steps) to 53 min (144 atoms, 10 k-points, 6 steps) on 32 vCPUs, summing to 2.2 h.", "r²SCAN+U relaxation in a fixed cell (96 atoms, 25 k-points, cell with vacuum, 9 steps): 28 min on 16 vCPUs (AMD EPYC).", "r²SCAN+U single point, 6 runs: from 4.3 min (48 atoms, 456 k-points) to 22 min (96 atoms, 64 k-points, cell with vacuum) on 32 vCPUs, summing to 83 min.", "r²SCAN+U single point, 2 runs (48 atoms): 93 s (448 k-points) and 7.2 min (432 k-points) on 16 vCPUs (AMD EPYC).", "Together these used 129 vCPU-hours.", "These runs were for 5 cuts of its faces together."]}}